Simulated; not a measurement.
{"formula": "La2Cu3Ga", "space_group": "Imm2", "property": "orbital make-up of the electronic states", "method": {"name": "r²SCAN, with Löwdin's projections of the states", "program": "our DFT code", "known_error": "In our tests on 61 crystals, our DFT code and VASP agreed within 0.05 eV on a centre and 1 point on a share nine times in ten, but another choice of orbitals often changes a share by 10 to 60% of itself, and typically moves a centre by 0.1 eV, or by 0.3 for an early metal's d and 0.7 for a metal's p."}, "notes": ["Our DFT code projects the states on free atoms' orbitals, made orthogonal by Löwdin's method, and our own script averages over energy, so counts and shares are approximate.", "A shell's centre is the mean energy of the middle 80% of its filled states, over all its element's atoms, and its marks are the means around their 10% and 90% points. Its count includes its share of the bonds, so a formally empty shell has one too.", "Energies are from the Fermi level, and states are counted down to −12 eV, or −17 for La 5d, Ga 4s and Ga 4p. A shell may have gaps between its marks, so its centre is a mean and needn't be a level. Weight in a distant band can pull a mark far out, and the centre too.", "Densities of states are of both spins, and are converged to about 5%, except beside narrow peaks and in dips. Those at the Fermi level are averaged over about 0.1 eV, so beside a steep edge they take in its tail.", "The rest of the states lies in shells that aren't named, such as most elements' outer s, or in no orbital, as between the atoms. Most metals' empty p shells aren't projected on, so their neighbours' counts and shares take in part of that weight.", "The d shell of La is wide enough to take in part of the neighbours' states, so its weight in the filled states and at the Fermi level can be too high.", "The f shell of La is empty in the free atom, so its count is mixed in from other states, and its weight in the filled states and at the Fermi level depends much on the projection."], "values": {"filled_shells": {"La 5d": {"electrons_per_atom": 2.2, "centre_eV": -2.12, "lower_mark_eV": -5.2, "upper_mark_eV": -0.2}, "La 4f": {"electrons_per_atom": 0.2, "centre_eV": -1.63, "lower_mark_eV": -3.9, "upper_mark_eV": -0.2}, "Cu 3d": {"electrons_per_atom": 9.7, "centre_eV": -3.2, "lower_mark_eV": -3.8, "upper_mark_eV": -2.5}, "Ga 4s": {"electrons_per_atom": 1.3, "centre_eV": -6.32, "lower_mark_eV": -7.4, "upper_mark_eV": -2.3}, "Ga 4p": {"electrons_per_atom": 2.4, "centre_eV": -1.91, "lower_mark_eV": -4.2, "upper_mark_eV": -0.3}}, "states_at_the_fermi_level_per_eV_per_atom": 0.76, "mean_states_per_eV_per_atom_in_ranges_from_the_fermi_level": {"−1.5 to 0 eV": 0.54, "−0.3 to 0 eV": 0.72, "0 to 0.3 eV": 0.77, "0 to 1.5 eV": 0.85}, "shares_at_the_fermi_level_percent": {"La 5d": 48, "Ga 4p": 20, "Cu 3d": 7, "La 4f": 5, "Ga 4s": 1, "the rest": 20}, "states_at_the_fermi_level_per_eV_per_atom_of_its_element": {"La 5d": 1.09, "La 4f": 0.11, "Cu 3d": 0.1, "Ga 4s": 0.03, "Ga 4p": 0.89}}, "structure": {"cell": {"a": 4.012, "b": 4.235, "c": 15.305}, "sites": [["La", "2a", 0, 0, 0], ["La", "2b", 0, 0.5, 0.2558], ["Cu", "2a", 0, 0, 0.4228], ["Cu", "2a", 0, 0, 0.5862], ["Cu", "2b", 0, 0.5, 0.8327], ["Ga", "2b", 0, 0.5, 0.6649]], "relaxed_in": "r²SCAN", "starting_structure": "a calculated one from the Alexandria database"}, "ground_state": {"method": "r²SCAN", "program": "our DFT code", "energy_above_hull_meV_per_atom": 40, "magnetic_order": "none"}, "notes_on_the_results": {"notes": ["Within 1.5 eV of the Fermi level the density of states, per eV and atom and averaged over about 0.1 eV, is highest (1.27) at +0.70 eV. It stays above half of that from −0.42 to +1.13 eV. Within 1.5 eV of the Fermi level it is lowest (0.29) at −1.35 eV."]}, "run_times": {"this_property": ["Our DFT code, r²SCAN single point with density of states (6 atoms, 9×9×9 k-mesh, 17×17×17 k-mesh for the density of states): 2.0 min on 16 vCPUs (Intel Xeon)."]}}